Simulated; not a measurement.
{"material": "amorphous Ti₀.₈Er₀.₂O₁.₆₃N₀.₁₈ on monolayer MoS₂", "family": "amorphous insulators on monolayer channels", "design": {"channel": "MoS2", "host": "Ti", "guest": "Er", "share": 0.2, "nitrogen": 0.1}, "what": "one cell of amorphous Ti₀.₈Er₀.₂O₁.₆₃N₀.₁₈", "formula": "Er7Ti30N7O60", "method": "Quenched from the melt with the learned potential PET-MAD, which also gave the vibrations, and relaxed with its cell in r²SCAN (our DFT code). The gap with vibrations is from one snapshot, so its difference from the gap at rest is noisy. A gap is at Γ. It passes over one filled level for every 20 anions, and up to as many empty ones that are spread over fewer than ten atoms. Our DFT code is version 0.2.0, and VASP is version 6.6.1, in our patched build r10. PET-MAD gives forces in two ways, as the gradient of its energy and by a quicker direct prediction, which needn't agree with it. This cell was quenched with the gradient, and the glasses in the method's own check against measurements with the direct forces. The optical permittivity is from r²SCAN in VASP.", "check_against_measurements": {"summary": "This method failed its check, against 20 barriers for holes by photoemission on MoS₂ and WS₂ of one or more layers. A change of insulator was 1.31 eV off (root mean square), where 0.5 was allowed and predicting no change gives 1.28. The values were 1.0 eV off, and the worst, one each of TiO₂ and ZnO, 2.5 eV. Three changes of channel on silica were 0.95 eV off, against 0.57. Six conduction edges by internal photoemission were from 0.4 eV too low to 1.4 eV too high. These figures are from before hydrogen was tethered to the anions in the melt. The channel's gap, which the barrier for electrons subtracts, is unchecked, as are the density, the permittivity and the bonds.", "properties": {}}, "known_limit": "Where our DFT code holds a lanthanide's 4f shell in the core, it uses pslibrary's PAW files with an added f projector. That projector was set by agreement with VASP, so a repeat in VASP isn't wholly independent.", "caveats": ["The learned potential treated Er as Y. DFT has Er with its 4f shell in the core, so the edges leave out any 4f levels.", "By our own rule, a cell is partly crystallised if its cations' strongest Bragg peak is over half a perfect crystal's. Glassy ones have 0.15 to 0.4 of it, and some lie between.", "The hybrid's gaps of these glasses can miss those of real films by about 2 eV either way. Silica's is 9.9 eV against a measured 8.9 (Afanas'ev and Stesmans, 2000)."], "quench_ps": 14.4, "partly_crystallised": false, "density_g_cm3": 4.407, "optical_permittivity_zz": 4.924, "gap_ev": {"r2scan": 2.972, "hse06": 3.996, "dielectric_dependent_pbe0": 4.353, "dielectric_dependent_pbe0_with_vibrations": 4.194}, "cations": {"Er": {"anions_around": 6.857, "median_bond_angstrom": 2.314}, "Ti": {"anions_around": 5.3, "median_bond_angstrom": 1.939}}, "largest_force_left_ev_angstrom": 0.043, "structure_from_learned_potential": {"lattice_angstrom": [[11.193, 0.0, 0.0], [0.0, 11.193, 0.0], [0.0, 0.0, 11.193]], "sites_fractional": [["O", 0.6303, 0.9643, 0.9637], ["O", 0.6997, 0.4547, 0.4423], ["Ti", 0.0692, 0.6345, 0.763], ["O", 0.6132, 0.9286, 0.5804], ["Er", 0.2365, 0.8705, 0.462], ["Ti", 0.5349, 0.1031, 0.9114], ["O", 0.2392, 0.0793, 0.1216], ["O", 0.6999, 0.5832, 0.1665], ["Ti", 0.5618, 0.6636, 0.0633], ["O", 0.5537, 0.6095, 0.3457], ["O", 0.5795, 0.9546, 0.3268], ["O", 0.9153, 0.8657, 0.3534], ["Ti", 0.538, 0.8488, 0.8638], ["O", 0.3801, 0.134, 0.3016], ["O", 0.9928, 0.5026, 0.7024], ["Ti", 0.773, 0.1701, 0.47], ["Ti", 0.361, 0.4607, 0.1927], ["O", 0.8141, 0.0207, 0.5156], ["Ti", 0.8606, 0.4793, 0.8285], ["O", 0.1383, 0.2674, 0.9838], ["Ti", 0.7618, 0.8914, 0.6576], ["O", 0.4492, 0.7796, 0.0013], ["Er", 0.8055, 0.7529, 0.2293], ["Er", 0.29, 0.8752, 0.0848], ["O", 0.5221, 0.4659, 0.7737], ["Ti", 0.6003, 0.9558, 0.1636], ["O", 0.1366, 0.7405, 0.1064], ["O", 0.3773, 0.0056, 0.5194], ["Ti", 0.9706, 0.0018, 0.422], ["O", 0.9299, 0.5984, 0.1808], ["O", 0.0808, 0.2271, 0.2348], ["Ti", 0.2007, 0.6545, 0.2545], ["O", 0.0709, 0.7082, 0.6201], ["Er", 0.0768, 0.9563, 0.7603], ["O", 0.4483, 0.4407, 0.5278], ["O", 0.4193, 0.2041, 0.6496], ["Ti", 0.0092, 0.7198, 0.0075], ["Er", 0.4061, 0.2662, 0.4486], ["O", 0.9692, 0.3825, 0.069], ["O", 0.8673, 0.9593, 0.7616], ["O", 0.4999, 0.3754, 0.2897], ["Ti", 0.2105, 0.1373, 0.2802], ["Ti", 0.5399, 0.0111, 0.4719], ["O", 0.4459, 0.9911, 0.1196], ["Ti", 0.8285, 0.4753, 0.1016], ["O", 0.4613, 0.7234, 0.7622], ["N", 0.7491, 0.5202, 0.6986], ["Ti", 0.942, 0.3499, 0.6332], ["N", 0.3806, 0.1709, 0.9563], ["O", 0.3004, 0.3033, 0.1659], ["N", 0.0826, 0.6733, 0.3786], ["N", 0.9112, 0.3214, 0.8088], ["Ti", 0.403, 0.1603, 0.1238], ["Ti", 0.9693, 0.2472, 0.9455], ["O", 0.9366, 0.175, 0.4045], ["O", 0.7898, 0.2763, 0.5946], ["N", 0.2143, 0.515, 0.1344], ["O", 0.7557, 0.0148, 0.1563], ["O", 0.825, 0.7533, 0.5906], ["Ti", 0.5953, 0.5977, 0.7591], ["O", 0.8344, 0.1855, 0.0272], ["O", 0.9694, 0.5844, 0.9151], ["O", 0.3237, 0.5528, 0.3333], ["Ti", 0.0532, 0.2981, 0.4054], ["Ti", 0.977, 0.5503, 0.3465], ["N", 0.0384, 0.9159, 0.5426], ["O", 0.8435, 0.6418, 0.4056], ["O", 0.5874, 0.6353, 0.5793], ["O", 0.6258, 0.1933, 0.8232], ["O", 0.7615, 0.4612, 0.9589], ["Ti", 0.3577, 0.0606, 0.6897], ["O", 0.2277, 0.619, 0.7794], ["Ti", 0.6319, 0.47, 0.2948], ["Er", 0.5981, 0.3115, 0.6763], ["O", 0.2165, 0.1077, 0.7611], ["Ti", 0.3162, 0.7288, 0.6954], ["N", 0.4629, 0.9852, 0.8034], ["Ti", 0.7364, 0.5861, 0.5428], ["O", 0.4685, 0.5366, 0.0973], ["O", 0.9547, 0.4298, 0.4727], ["O", 0.0759, 0.4301, 0.2911], ["Ti", 0.7293, 0.192, 0.1583], ["O", 0.2059, 0.9551, 0.9315], ["O", 0.6758, 0.8188, 0.7734], ["Ti", 0.1306, 0.3673, 0.1306], ["O", 0.6293, 0.7971, 0.1532], ["O", 0.1363, 0.0109, 0.3518], ["O", 0.5935, 0.168, 0.5018], ["O", 0.0491, 0.7829, 0.8605], ["O", 0.2855, 0.7917, 0.2777], ["O", 0.8894, 0.8178, 0.0538], ["O", 0.0103, 0.0885, 0.9074], ["Er", 0.8341, 0.9915, 0.9614], ["O", 0.5778, 0.1698, 0.0978], ["O", 0.0551, 0.2595, 0.5837], ["Ti", 0.4433, 0.5838, 0.4619], ["O", 0.75, 0.3668, 0.1948], ["O", 0.2563, 0.8791, 0.6778], ["O", 0.3417, 0.702, 0.5346], ["Ti", 0.2198, 0.1196, 0.9378], ["O", 0.7206, 0.1816, 0.3161], ["O", 0.6269, 0.6547, 0.9201], ["Ti", 0.9699, 0.7627, 0.4975], ["O", 0.2129, 0.2527, 0.416]]}, "structure_after_r2scan": {"lattice_angstrom": [[11.241, 0.038, -0.167], [0.038, 11.173, 0.031], [-0.167, 0.031, 10.997]], "sites_fractional": [["O", 0.6309, 0.9692, 0.9635], ["O", 0.7029, 0.4613, 0.4374], ["Ti", 0.0731, 0.6273, 0.7685], ["O", 0.6121, 0.9419, 0.5824], ["Er", 0.2318, 0.8651, 0.4661], ["Ti", 0.5334, 0.1085, 0.9093], ["O", 0.2403, 0.0758, 0.1235], ["O", 0.7046, 0.584, 0.168], ["Ti", 0.5608, 0.6673, 0.0665], ["O", 0.5499, 0.6119, 0.3391], ["O", 0.584, 0.9582, 0.3308], ["O", 0.9129, 0.8685, 0.3514], ["Ti", 0.5394, 0.8526, 0.8629], ["O", 0.3829, 0.1323, 0.3082], ["O", 0.9964, 0.4944, 0.7044], ["Ti", 0.769, 0.1704, 0.47], ["Ti", 0.3612, 0.4606, 0.1879], ["O", 0.8167, 0.0222, 0.5184], ["Ti", 0.8656, 0.4765, 0.8278], ["O", 0.1365, 0.266, 0.9819], ["Ti", 0.7611, 0.8952, 0.6571], ["O", 0.4491, 0.7841, 0.0045], ["Er", 0.8124, 0.7511, 0.2262], ["Er", 0.293, 0.8754, 0.0884], ["O", 0.5297, 0.4697, 0.7716], ["Ti", 0.6038, 0.9561, 0.1664], ["O", 0.1405, 0.7438, 0.1089], ["O", 0.37, 0.9982, 0.5215], ["Ti", 0.969, 0.0026, 0.4229], ["O", 0.9342, 0.5991, 0.177], ["O", 0.0807, 0.2235, 0.2335], ["Ti", 0.2029, 0.6546, 0.2576], ["O", 0.0652, 0.7032, 0.6245], ["Er", 0.0772, 0.9489, 0.7654], ["O", 0.4601, 0.4397, 0.5299], ["O", 0.4137, 0.2074, 0.6428], ["Ti", 0.0101, 0.717, 0.012], ["Er", 0.4037, 0.2745, 0.4431], ["O", 0.9664, 0.3788, 0.0686], ["O", 0.8688, 0.9565, 0.7664], ["O", 0.4987, 0.3746, 0.2877], ["Ti", 0.21, 0.1329, 0.2831], ["Ti", 0.5305, 0.0183, 0.4706], ["O", 0.4469, 0.9903, 0.1251], ["Ti", 0.8275, 0.4742, 0.1001], ["O", 0.463, 0.7254, 0.7624], ["N", 0.7551, 0.5301, 0.6968], ["Ti", 0.9416, 0.3464, 0.631], ["N", 0.3763, 0.17, 0.9573], ["O", 0.2987, 0.3031, 0.1692], ["N", 0.0867, 0.6762, 0.3812], ["N", 0.9082, 0.3159, 0.808], ["Ti", 0.4038, 0.1576, 0.1275], ["Ti", 0.9681, 0.241, 0.9474], ["O", 0.9305, 0.1759, 0.3983], ["O", 0.7849, 0.2795, 0.5931], ["N", 0.2128, 0.5152, 0.1271], ["O", 0.7582, 0.0161, 0.1591], ["O", 0.821, 0.7584, 0.5858], ["Ti", 0.6005, 0.6023, 0.7599], ["O", 0.8316, 0.1813, 0.0234], ["O", 0.9741, 0.5804, 0.9169], ["O", 0.3247, 0.5476, 0.3326], ["Ti", 0.0528, 0.2944, 0.4041], ["Ti", 0.9825, 0.5507, 0.347], ["N", 0.0382, 0.9155, 0.547], ["O", 0.8504, 0.6431, 0.4034], ["O", 0.5871, 0.6414, 0.5775], ["O", 0.6179, 0.2022, 0.8204], ["O", 0.7607, 0.4681, 0.9532], ["Ti", 0.3527, 0.065, 0.6854], ["O", 0.231, 0.6105, 0.7836], ["Ti", 0.6301, 0.472, 0.2889], ["Er", 0.5932, 0.316, 0.668], ["O", 0.2107, 0.1032, 0.7584], ["Ti", 0.3152, 0.7218, 0.6974], ["N", 0.4614, 0.9889, 0.7995], ["Ti", 0.7369, 0.5944, 0.54], ["O", 0.4722, 0.5361, 0.0975], ["O", 0.9561, 0.4264, 0.4691], ["O", 0.0809, 0.4297, 0.2923], ["Ti", 0.7282, 0.1908, 0.1557], ["O", 0.209, 0.9506, 0.9311], ["O", 0.6751, 0.8222, 0.7734], ["Ti", 0.1316, 0.3677, 0.1291], ["O", 0.6361, 0.7979, 0.1572], ["O", 0.135, 0.0083, 0.3549], ["O", 0.5872, 0.1753, 0.4998], ["O", 0.0519, 0.7772, 0.8633], ["O", 0.2879, 0.7906, 0.2838], ["O", 0.8911, 0.8183, 0.0541], ["O", 0.0107, 0.0816, 0.913], ["Er", 0.8349, 0.9899, 0.9635], ["O", 0.5754, 0.1697, 0.0938], ["O", 0.0527, 0.2529, 0.5833], ["Ti", 0.4488, 0.5848, 0.4626], ["O", 0.7472, 0.3653, 0.1894], ["O", 0.25, 0.8688, 0.6799], ["O", 0.3392, 0.6961, 0.5343], ["Ti", 0.2169, 0.1173, 0.9366], ["O", 0.7109, 0.1839, 0.3148], ["O", 0.6275, 0.662, 0.924], ["Ti", 0.9684, 0.7641, 0.4983], ["O", 0.2136, 0.2506, 0.4189]]}, "run_times": ["r²SCAN and HSE06 on the channel in our DFT code, 2 runs (3 to 12 atoms): 8 to 30 s each on 16 vCPUs (AMD EPYC, Intel Xeon).", "melt and quench of the film with PET-MAD, 16 runs (127 atoms): 792 to 2,170 s each on 4 vCPUs (AMD EPYC, Intel Xeon).", "relaxation of the sheet on the film with PET-MAD and D3, 16 runs (163 atoms): 271 to 661 s each on 4 vCPUs (AMD EPYC, Intel Xeon).", "r²SCAN+rVV10 relaxation of the stack in our DFT code, 16 runs (163 atoms): 82 to 175 s each on 16 vCPUs (AMD EPYC).", "melt, quench and vibrations of the glass with PET-MAD, on its energy's gradient, 6 runs (104 atoms): 3,443 to 3,626 s each on 4 vCPUs (AMD EPYC).", "r²SCAN relaxation of the glass in our DFT code, 6 runs (104 atoms): 178 to 545 s each on 16 vCPUs (AMD EPYC, Intel Xeon).", "levels of the glass in our DFT code, once with HSE06 and twice with dielectric-dependent PBE0, 6 runs (104 atoms): 314 to 826 s each on 16 vCPUs (AMD EPYC, Intel Xeon)."]}